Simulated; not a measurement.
{"formula": "Ca2CuRhN2", "space_group": "Pmmm", "property": "electric field gradients and quadrupole couplings", "method": {"name": "r²SCAN", "program": "dft", "known_error": "In our tests on 74 crystals, 83 quadrupole couplings of various elements lay typically 10% from the measured ones, and within 25% four times in five, though small ones can be far off."}, "notes": ["The gradients are for atoms at rest. Vzz is the tensor's principal value of largest size. A coupling is the size of eQVzz/h, for the isotope's tabulated quadrupole moment Q (Stone, IAEA, INDC(NDS)-0833, 2021). A site's number counts its element's sites in the structure's order."], "caution": "Some of these results are doubtful; see the notes after them.", "structure": {"cell": {"a": 3.677, "b": 3.706, "c": 6.947}, "sites": [["Ca", "2q", 0, 0, 0.245], ["Cu", "1f", 0.5, 0.5, 0], ["Rh", "1h", 0.5, 0.5, 0.5], ["N", "1d", 0.5, 0, 0.5], ["N", "1e", 0, 0.5, 0]], "relaxed_in": "r²SCAN", "starting_structure": "a calculated one from the Open Quantum Materials Database"}, "values": {"sites": {"Ca": {"Vzz_1e21_V_per_m2": 3.01, "asymmetry": 0.06, "isotope": "43Ca", "quadrupole_coupling_size_MHz": 2.97, "highest_NQR_line_MHz": 0.637}, "Cu": {"Vzz_1e21_V_per_m2": -9.65, "asymmetry": 0.46, "Vzz_axis": "along a (towards a neighbouring N)", "isotope": "63Cu", "quadrupole_coupling_size_MHz": 51.3, "highest_NQR_line_MHz": 26.5}, "Rh": {"Vzz_1e21_V_per_m2": -17.4, "asymmetry": 0.01}, "N1": {"Vzz_1e21_V_per_m2": -5.21, "asymmetry": 0.07, "isotope": "14N", "quadrupole_coupling_size_MHz": 2.58, "highest_NQR_line_MHz": 1.98}, "N2": {"Vzz_1e21_V_per_m2": 3.17, "asymmetry": 0.27, "isotope": "14N", "quadrupole_coupling_size_MHz": 1.57, "highest_NQR_line_MHz": 1.28}}}, "ground_state": {"method": "r²SCAN", "program": "dft", "energy_above_hull_meV_per_atom": 15, "magnetic_order": "none"}, "notes_on_the_results": {"notes": ["By Löwdin's projections, Cu's d orbitals hold 9.57 electrons, and dxy + dx²−y² − (dxz + dyz)/2 − dz² is +0.29, with z along the axis of Vzz. These counts move charge from anions to cations, so they compare only between sites with like neighbours, and to about 0.03 electron. A positive imbalance makes Vzz more positive, but uneven p orbitals, which aren't counted, often outweigh it.", "At Ca, Rh, N1 and N2, a coarser mesh of k-points may change the gradient by up to a quarter, or by 0.04 × 10²¹ V/m² where it is small."]}, "run_times": {"this_property": ["r²SCAN single point with electric field gradients (6 atoms, 4,096 k-points): 20 s on 16 vCPUs (AMD EPYC).", "r²SCAN single point with electric field gradients (6 atoms, 2,002 k-points): 35 s on 4 vCPUs (AMD EPYC).", "r²SCAN single point (6 atoms, 900 k-points): 24 s on 4 vCPUs (AMD EPYC).", "Together these used 9.3 vCPU-minutes."]}}